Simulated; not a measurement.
{"formula": "TiRuGe", "space_group": "Ima2", "property": "orbital make-up of the electronic states", "method": {"name": "r²SCAN, with Löwdin's projections of the states", "program": "our DFT code", "known_error": "In our tests on 61 crystals, our DFT code and VASP agreed within 0.05 eV on a centre and 1 point on a share nine times in ten, but another choice of orbitals often changes a share by 10 to 60% of itself, and typically moves a centre by 0.1 eV, or by 0.3 for an early metal's d and 0.7 for a metal's p."}, "notes": ["Our DFT code projects the states on free atoms' orbitals, made orthogonal by Löwdin's method, and our own script averages over energy, so counts and shares are approximate.", "A shell's centre is the mean energy of the middle 80% of its filled states, over all its element's atoms, and its marks are the means around their 10% and 90% points. Its count includes its share of the bonds, so a formally empty shell has one too.", "Energies are from the Fermi level, and states are counted down to −12 eV, or −17 for Ti 3d, Ge 4s and Ge 4p. A shell may have gaps between its marks, so its centre is a mean and needn't be a level. Weight in a distant band can pull a mark far out, and the centre too.", "Densities of states are of both spins, and are converged to about 5%, except beside narrow peaks and in dips. Those at the Fermi level are averaged over about 0.1 eV, so beside a steep edge they take in its tail.", "The rest of the states lies in shells that aren't named, such as most elements' outer s, or in no orbital, as between the atoms. Most metals' empty p shells aren't projected on, so their neighbours' counts and shares take in part of that weight."], "caution": "The crystal's structure or ground state is in some doubt; see the notes after the results.", "structure": {"cell": {"a": 7.189, "b": 11.316, "c": 6.558}, "sites": [["Ti", "4b", 0.25, 0.0015, 0], ["Ti", "4b", 0.25, 0.2275, 0.3481], ["Ti", "4b", 0.25, 0.6942, 0.8838], ["Ru", "4a", 0, 0, 0.3311], ["Ru", "8c", 0.04, 0.6259, 0.208], ["Ge", "4b", 0.25, 0.0363, 0.5901], ["Ge", "8c", 0.0059, 0.6673, 0.5802]], "relaxed_in": "r²SCAN", "starting_structure": "a calculated one from the Materials Project"}, "values": {"filled_shells": {"Ti 3d": {"electrons_per_atom": 2.8, "centre_eV": -2.23, "lower_mark_eV": -5.4, "upper_mark_eV": -0.5}, "Ru 4d": {"electrons_per_atom": 7.4, "centre_eV": -2.76, "lower_mark_eV": -5.1, "upper_mark_eV": -1.0}, "Ge 4s": {"electrons_per_atom": 1.3, "centre_eV": -9.77, "lower_mark_eV": -10.7, "upper_mark_eV": -6.1}, "Ge 4p": {"electrons_per_atom": 3.0, "centre_eV": -3.84, "lower_mark_eV": -5.7, "upper_mark_eV": -1.3}}, "states_at_the_fermi_level_per_eV_per_atom": 0.3, "mean_states_per_eV_per_atom_in_ranges_from_the_fermi_level": {"−1.5 to 0 eV": 0.66, "−0.3 to 0 eV": 0.42, "0 to 0.3 eV": 0.34, "0 to 1.5 eV": 0.85}, "shares_at_the_fermi_level_percent": {"Ti 3d": 45, "Ru 4d": 41, "Ge 4p": 9, "Ge 4s": 1, "the rest": 5}, "states_at_the_fermi_level_per_eV_per_atom_of_its_element": {"Ti 3d": 0.41, "Ru 4d": 0.37, "Ge 4s": 0.006, "Ge 4p": 0.08}}, "ground_state": {"method": "r²SCAN", "program": "our DFT code", "energy_above_hull_meV_per_atom": 7, "magnetic_order": "none"}, "notes_on_the_results": {"notes": ["Within 1.5 eV of the Fermi level the density of states, per eV and atom and averaged over about 0.1 eV, is highest (1.21) at +0.70 eV. Within 1.5 eV of the Fermi level it is lowest (0.30) at the Fermi level.", "The remaining notes are on the crystal's structure and ground state.", "Learned potentials relaxed some other structures of this formula and put them higher, and DFT didn't calculate them, so one may still be lower."]}, "run_times": {"this_property": ["Our DFT code, r²SCAN single point with density of states (18 atoms, 7×7×7 k-mesh, 12×12×12 k-mesh for the density of states): 2.8 min on 16 vCPUs (AMD EPYC)."]}}